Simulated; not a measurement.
{"formula": "Sr3Ag8Zn3", "space_group": "C2/m", "property": "Bader charges", "method": {"name": "r²SCAN, with Bader's analysis of the density", "program": "our DFT code", "known_error": "In our tests on over 100 crystals, our DFT code's and VASP's mean charges of an element differed by 0.01 e in the median, and by about 0.3 e at most, in perchlorates, where our DFT code's match a calculation with all the electrons."}, "notes": ["Sites are numbered by element in the order of the structure's list, and are given only where an element's atoms differ by 0.05 e or more.", "A Bader charge is not an oxidation state: in a salt it's usually smaller, and in an alloy it also counts how the atoms share the space.", "Our own script averages the atoms' charges, and gives any maximum of the density on a bond between two like atoms of a non-metal or metalloid to those atoms.", "Electrons between the atoms, as in an electride, count as an atom's unless the density has a maximum there."], "values": {"mean_charges_e": {"Sr": 1.38, "Ag": -0.5, "Zn": -0.05}, "charges_of_unlike_sites_e": {"Ag1": -0.47, "Ag2": -0.59, "Ag3": -0.59, "Ag4": -0.35, "Zn1": 0.08, "Zn2": -0.11}, "mean_basin_volumes_Å3": {"Sr": 19.1, "Ag": 23.9, "Zn": 18.8}}, "structure": {"cell": {"a": 16.673, "b": 4.678, "c": 9.471, "beta": 124.38}, "sites": [["Sr", "2a", 0, 0, 0], ["Sr", "4i", 0.2976, 0, 0.2933], ["Ag", "4i", 0.124, 0, 0.8363], ["Ag", "4i", 0.1307, 0, 0.4157], ["Ag", "4i", 0.3362, 0, 0.9677], ["Ag", "4i", 0.4966, 0, 0.6851], ["Zn", "2c", 0, 0, 0.5], ["Zn", "4i", 0.3309, 0, 0.678]], "relaxed_in": "r²SCAN", "starting_structure": "a calculated one from the Alexandria database"}, "ground_state": {"method": "r²SCAN", "program": "our DFT code", "energy_above_hull_meV_per_atom": 34, "magnetic_order": "none"}, "run_times": {"this_property": ["Our DFT code, r²SCAN single point with Bader charges (14 atoms, 288 k-points): 29 s on 16 vCPUs (AMD EPYC)."]}}